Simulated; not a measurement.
{"formula": "MgZnS2", "space_group": "P-4m2", "property": "point defect", "of": {"defect": "S vacancy"}, "method": {"name": "HSE06 supercell at one k-point, with the atoms held where r²SCAN left them after a search in PBEsol, and corrected for its size", "program": "VASP 6.6.1, with our DFT code for the band gap and the permittivities, and pydefect 0.10.1 for the correction", "known_error": "Seven anion vacancies' levels were 0.5 eV from measured ones on average."}, "notes": ["Charges from +2 to −2 were calculated, in a supercell of 48 atoms whose images lie 10.3 Å apart. There, at one mean-value k-point, away from Γ, VASP relaxed 13 defect structures with PBEsol, and then, with r²SCAN, the best at each charge that the defect held. A relaxation stops, often at its first step in the second functional, once it is predicted to gain under 4 meV more in the first or 8 meV in the second, and that gain is counted. One that runs out of steps may have up to 50 meV left. The size correction (after Kumagai and Oba) uses a static permittivity of 7.2 to 7.5 by axis.", "The remaining notes are on the crystal's structure and ground state.", "The gap in r²SCAN is typically 20 to 30% too narrow, by our tests."], "caution": "Some of these results are doubtful; see the notes after them.", "values": {"host_band_gap_eV": 3.81, "stable_charges": [2, 0, -1], "further_charges_may_be_stable": true, "transition_levels": [{"charges": "+2/0", "above_valence_band_eV": 2.03, "below_conduction_band_eV": 1.78}, {"charges": "0/-1", "above_valence_band_eV": 3.57, "below_conduction_band_eV": 0.24}]}, "structure": {"cell": {"a": 3.901, "c": 5.545}, "sites": [["Mg", "1a", 0, 0, 0], ["Zn", "1c", 0.5, 0.5, 0.5], ["S", "2g", 0, 0.5, 0.2626]], "relaxed_in": "r²SCAN", "starting_structure": "a calculated one from the Materials Project"}, "ground_state": {"method": "r²SCAN", "program": "our DFT code", "energy_above_hull_meV_per_atom": 31, "magnetic_order": "none"}, "notes_on_the_results": {"notes": ["VASP then ran HSE06 on five of the defect's structures and on the perfect cell, with the atoms held. Those are the states that were stable in r²SCAN or might become so, and the hybrid hasn't tested any other charge. The valence-band top is the perfect cell's highest level, moved by r²SCAN's step from its k-point to the true top, and the gap of 3.8 eV is HSE06's by our DFT code.", "As the Fermi level rises through the gap, the defect's charge goes from +2 to 0, then −1. (+2/0) lies 2.03 eV above the valence-band top and 1.78 eV below the conduction-band bottom. It takes more than one electron at once, but there the charge +1 lies 0.09 eV higher, so near that a negative U isn't shown. (0/−1) lies 3.57 eV above the valence-band top and 0.24 eV below the conduction-band bottom.", "Counting from the valence-band top, the study from r²SCAN's energies, in the same gap, has (+2/0) at 2.02 eV; (0/−1) at 3.45 eV.", "At a charge of +2, its 2 nearest Zn (at first 2.35 Å away) move about 0.65 Å outwards, and its 2 nearest Mg (at first 2.43 Å away) move about 0.55 Å outwards. At a charge of 0, its 2 nearest Zn (at first 2.35 Å away) move by 0.2 to 0.4 Å inwards, and its 2 nearest Mg (at first 2.43 Å away) move about 0.25 Å inwards. At a charge of −1, with one unpaired electron and 59% of the atoms' spin on two Zn, its 2 nearest Zn (at first 2.35 Å away) move about 0.4 Å inwards, and its 2 nearest Mg (at first 2.43 Å away) move about 0.45 Å inwards.", "HSE06 often makes so wide a gap too narrow, by a few tenths of an eV or, in the widest, by over 2 eV, so levels may lie further from one edge or both than is given, and one just inside the true gap may be missed."]}, "run_times": {"this_property": ["Our DFT code, r²SCAN single point (4 atoms, 96 k-points): 4 s on 4 vCPUs (AMD EPYC).", "Our DFT code, HSE06 single point (4 atoms, 64 k-points): 4 s on 16 vCPUs (AMD EPYC).", "Our DFT code, r²SCAN single point with band energies (4 atoms, 216 k-points, bands at 4 k-points): 5 s on 4 vCPUs (Intel Xeon 6975P-C).", "Our DFT code, r²SCAN DFPT Γ-point phonons, permittivity and Born charges with their ground state (4 atoms, 96 k-points, further k-points of its own for the field's response): 24 s on 4 vCPUs (Intel Xeon 6975P-C).", "pydefect, finite-size charge corrections, 18 runs: 1 to 3 s each on 4 vCPUs, summing to 39 s.", "Its runs, timed or not, include those on the perfect crystal, and the semilocal search for the defect's structures."]}}